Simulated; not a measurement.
{"formula": "K2MgSnTe4", "space_group": "I-42m", "property": "effective masses", "method": {"name": "r²SCAN+rVV10 without spin–orbit coupling or phonons, as the bare bands' conductivity masses, averaged over each edge's carriers at 300 K", "program": "The DFT code and BoltzTraP2 26.3.1", "known_error": "In our tests against HSE06 with spin–orbit coupling, r²SCAN's mean masses were 8% off for the electrons of 12 semiconductors and 13% off for the holes of nine, which were mostly too light."}, "notes": ["A carrier's mass is the harmonic mean over directions.", "The distance to the next band is the least at one k-point, among the states within 0.1 eV of the edge.", "Spin–orbit coupling on its heavy atoms can change the masses markedly.", "Coordinates of k are in the reciprocal axes of the conventional cell.", "The remaining notes are on the crystal's structure and ground state.", "The gap in r²SCAN+rVV10 is typically 20 to 30% too narrow, by our tests.", "With spin–orbit coupling a gap in r²SCAN+rVV10 is usually too narrow, so it needn't be nearer the real one than the gap without."], "structure": {"cell": {"a": 8.612, "c": 7.274}, "sites": [["K", "4c", 0, 0.5, 0], ["Mg", "2a", 0, 0, 0], ["Sn", "2b", 0, 0, 0.5], ["Te", "8i", 0.1754, 0.1754, 0.2571]], "relaxed_in": "r²SCAN+rVV10", "starting_structure": "a calculated one, made by putting other elements into a structure from the Materials Project or the Crystallography Open Database and relaxing it with the learned potential PET-OMat"}, "values": {"electron_mass_mₑ": 0.41, "electron_masses_by_direction_mₑ": {"in the ab plane": 0.39, "along c": 0.44}, "electron_density_of_states_mass_mₑ": 0.39, "effective_density_of_conduction_states_at_300_K_per_cm3": 6e+18, "conduction_bottom_at": "zone-boundary point k = (1, 0, 0)", "distance_to_the_next_conduction_band_eV": 2.14, "hole_mass_mₑ": 0.72, "hole_masses_by_direction_mₑ": {"in the ab plane": 0.59, "along c": 1.3}, "hole_density_of_states_mass_mₑ": 2.0, "effective_density_of_valence_states_at_300_K_per_cm3": 7.4e+19, "valence_top_at": "near k = (0.23, 0.23, 0)", "distance_to_the_next_valence_band_eV": 0.05}, "ground_state": {"method": "r²SCAN+rVV10", "program": "dft", "energy_above_hull_meV_per_atom": 0, "magnetic_order": "none"}, "run_times": {"this_property": ["r²SCAN+rVV10 single point with band energies, 2 runs (8 atoms, 32 k-points): 10 s (bands at 1 k-point) and 15 s (bands at 27 k-points) on 4 vCPUs (Intel Xeon).", "r²SCAN+rVV10 single point with band energies, 5 runs (8 atoms, 32 k-points): from 18 s (bands at 255 k-points) to 43 s (bands at 320 k-points) on 16 vCPUs (Intel Xeon), summing to 2.4 min.", "BoltzTraP2, band interpolation and Boltzmann transport (8 atoms, 5 bands, 645 irreducible k-points): 11 s on 4 vCPUs (AMD EPYC).", "Together these used 40 vCPU-minutes."]}}